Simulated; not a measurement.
{"material": "amorphous SiO₂/largely crystalline HfO₂ with an oxide layer of 50% Dy and 50% Ge", "family": "dipole layers between amorphous silica and largely crystalline hafnia", "design": {"dopant": "Ge", "codopant": "Dy", "share": 50}, "added_cations_1e14_per_cm2": {"Dy": 3.63, "Ge": 3.63}, "method": "Learned potentials made this structure. NEP89 quenched the two films, and PET-MAD relaxed them, and then, with every mass set to 25 u, melted the middle of the stack at 5000 K, held it at 3200 K for 4.5 ps, cooled it to 1400 K in 9 ps and then to 100 K, and relaxed it. r²SCAN in our DFT code at 500 eV (PAW, Γ point, dipole correction) then relaxed it for up to 12 steps, towards 0.12 eV/Å. Atoms tagged 0 stayed where the potentials put them, and those tagged 2 moved as one body. The undoped stacks' and crystalline oxides' values were calculated beforehand in our DFT code, with the same PAW files. A threshold shift is the vacuum step of a blank, which is the same stack with a layer of HfO₂, less this stack's. The learned potential is poor for open 4f shells, so it melted Y in place of Dy, and only the DFT relaxation tells the two apart. There Dy is trivalent, with its 4f electrons held in the core, so their levels are left out of the gap.", "check_against_measurements": "This method missed its check: for six elements, differences between mean shifts were 0.32 V off, where 0.25 was allowed and predicting no change gives 0.44. That supports a large change's direction, and not its size. The other quantities are unchecked. Measured with Dy alone, in other stacks: about −0.25 V from a 1 nm cap, of which an unknown share reached the interface (Van Elshocht et al., Journal of Vacuum Science and Technology B 27, 209, 2009). No measured shift was compared for Ge.", "limits": "There is no silicon channel, gate metal or fixed charge, and the layer was put at the interface by hand. The potentials have no explicit long-range electrostatics. PET-MAD's energies favour large dipoles more than r²SCAN's do, so it probably exaggerates differences between layers. The slab's free faces can set its gap. The melt's height is fixed by an assumed volume for each oxide, which the added thickness mostly repeats.", "note": "This is one small glass. Its step scatters from glass to glass by 0.6 to 1.2 V, depending on the layer, so only the mean of many is a prediction. A state's shares are as our DFT code divides it among the atoms, and another division would give other shares.", "caution": "Some of these results are doubtful; see the notes after them.", "zero_of_the_shifts": "The blank only adds HfO₂ to HfO₂, which should shift nothing, yet its vacuum step lies 0.26 ± 0.05 V from that of the stack with no layer, for an unknown cause. So the zero of these shifts is unsure by about that much, and those from the blank were mostly more negative than the measured ones. This layer's mean shift is negative from the blank and positive from the stack with no layer, so the calculation doesn't show which way it moves a threshold.", "threshold_shift_of_all_cells_V": {"mean": -0.188, "standard_error": 0.068, "cells": 127, "mean_from_the_stack_with_no_layer": 0.074}, "r2SCAN": {"vacuum_step_hafnia_less_silica_eV": -1.331, "slab_gap_eV": 4.361, "highest_filled_state_shares": {"Si": 0.0, "O": 0.95, "Hf": 0.02, "Dy": 0.02, "Ge": 0.01}, "lowest_empty_state_shares": {"Si": 0.0, "O": 0.41, "Hf": 0.59, "Dy": 0.01, "Ge": 0.0}, "threshold_shift_V": -0.811, "largest_force_left_eV_per_angstrom": 0.119, "dopants": {"Dy": {"effective_coordination_number": 5.27, "oxygen_bond_angstrom": 2.261, "share_of_its_oxygens_on_Si": 0.11, "share_of_its_oxygens_on_Hf": 0.83}, "Ge": {"effective_coordination_number": 3.96, "oxygen_bond_angstrom": 1.745, "share_of_its_oxygens_on_Si": 0.36, "share_of_its_oxygens_on_Hf": 0.43}}, "Si_O_Si_bridges": 43, "oxygens_on_one_Si": 9, "O_O_bonds": 0}, "structure_from_the_learned_potentials": {"cell_angstrom": [10.5, 10.5, 29.0], "elements": "Si Si O O O Si O Si Si O O Si O O Si O O O O O O Si O O Si Si Si Si O O O Si O O O O Si O Si O O O O O Si O O O Si O O Si O Si O O Si O O O Si O Si O O O O O Si O Si O Hf O Hf O O O O O O O O O Hf Hf Hf Hf O O O O O O O Hf Hf Hf O O O O O Hf Hf O O O O Hf O Hf O O O Hf O Hf Hf O Hf O O Hf O O O O Hf Hf Hf O Hf O O O O O Hf O Hf O O O Dy Ge Dy O Dy O Ge O O O O Ge O O O O O O O Dy Ge O", "tags": "1101001110111000010010110100001001100010000000110111110001011111001110111111111111212121212221121122212222212222121221221212122121211121211112221111111111111111111111", "positions_angstrom": [[8.102, 6.468, 12.058], [5.709, 7.557, 9.371], [6.332, 1.3, 5.085], [7.726, 2.51, 18.339], [5.314, 8.679, 8.292], [4.929, 1.329, 5.938], [5.995, 3.619, 16.235], [7.717, 3.907, 10.432], [2.905, 0.011, 10.703], [9.841, 3.925, 6.812], [6.154, 4.156, 10.793], [8.887, 1.236, 11.601], [3.93, 4.64, 11.868], [1.359, 10.039, 5.331], [8.41, 9.022, 7.279], [3.289, 8.158, 5.512], [5.456, 6.79, 6.308], [8.462, 5.085, 11.302], [3.045, 9.826, 7.524], [9.927, 9.384, 6.85], [4.535, 6.591, 9.878], [8.284, 3.799, 7.273], [9.063, 1.943, 16.032], [8.97, 1.287, 13.203], [10.483, 0.13, 5.976], [2.615, 8.973, 12.443], [7.74, 1.018, 5.859], [6.879, 6.454, 7.002], [4.402, 2.863, 6.018], [0.426, 1.409, 6.847], [2.172, 1.209, 9.94], [3.821, 6.833, 6.291], [3.861, 0.31, 5.248], [0.488, 3.004, 14.161], [6.275, 6.337, 12.235], [8.003, 7.577, 6.674], [0.567, 2.962, 7.238], [3.082, 6.84, 7.769], [1.007, 2.269, 10.246], [7.867, 2.301, 6.846], [8.279, 9.181, 8.871], [9.19, 0.723, 5.105], [6.716, 6.516, 8.622], [3.444, 5.372, 5.664], [4.472, 10.071, 8.298], [1.948, 3.514, 6.664], [4.977, 0.458, 15.105], [4.278, 10.398, 9.852], [2.856, 9.693, 5.894], [8.628, 7.681, 11.136], [10.327, 1.395, 10.908], [3.417, 5.809, 8.988], [6.365, 8.449, 10.547], [6.731, 4.206, 14.942], [8.104, 3.951, 8.865], [0.556, 2.949, 8.856], [3.469, 4.04, 6.614], [2.052, 9.1, 10.867], [7.447, 10.14, 6.641], [7.998, 2.449, 11.025], [5.165, 7.437, 13.125], [3.199, 0.062, 12.327], [2.328, 4.76, 11.571], [8.719, 6.701, 13.496], [3.98, 4.497, 8.119], [5.157, 0.792, 7.472], [2.264, 5.497, 10.085], [8.202, 10.325, 11.206], [5.484, 4.72, 12.149], [7.414, 4.981, 6.578], [7.912, 8.961, 10.434], [3.914, 7.976, 12.284], [7.656, 6.344, 19.816], [2.446, 5.349, 19.901], [7.736, 1.145, 19.749], [4.374, 5.118, 18.022], [6.053, 0.01, 19.915], [4.281, 10.326, 18.184], [0.47, 5.127, 18.204], [9.411, 5.253, 20.153], [5.938, 5.222, 19.977], [7.741, 5.006, 18.203], [2.436, 9.532, 23.907], [5.866, 7.81, 20.221], [2.433, 2.847, 22.381], [1.443, 4.679, 14.838], [5.933, 8.096, 22.387], [9.347, 8.807, 18.33], [4.184, 6.693, 21.901], [5.878, 2.549, 20.165], [9.435, 9.528, 23.912], [7.683, 9.215, 22.094], [2.433, 1.471, 23.854], [9.473, 7.794, 20.172], [4.236, 2.412, 18.114], [4.186, 0.182, 23.479], [2.588, 9.035, 18.472], [9.42, 3.873, 18.656], [2.434, 6.722, 23.856], [0.684, 9.215, 22.091], [0.687, 6.694, 21.9], [2.25, 0.078, 19.66], [0.684, 3.965, 22.088], [5.934, 2.848, 22.381], [7.685, 0.181, 23.48], [2.432, 4.28, 23.908], [7.682, 6.695, 21.901], [2.266, 6.383, 15.873], [4.183, 1.444, 21.897], [7.684, 5.431, 23.48], [0.686, 1.443, 21.896], [9.434, 2.847, 22.381], [9.546, 0.009, 19.576], [5.935, 4.276, 23.91], [5.685, 8.529, 16.397], [4.184, 5.431, 23.482], [7.685, 1.443, 21.897], [5.916, 9.015, 18.487], [0.685, 5.431, 23.479], [9.434, 6.718, 23.854], [0.671, 1.329, 19.824], [4.184, 3.966, 22.093], [0.762, 7.98, 18.224], [9.434, 8.097, 22.385], [9.416, 2.548, 20.29], [4.187, 9.218, 22.09], [9.434, 1.467, 23.85], [7.601, 7.781, 18.377], [2.435, 8.098, 22.384], [4.224, 1.239, 19.756], [0.685, 0.182, 23.477], [4.173, 7.717, 18.269], [4.197, 6.337, 19.82], [7.642, 10.329, 17.851], [5.933, 9.525, 23.915], [2.451, 7.844, 20.243], [9.435, 4.278, 23.908], [2.474, 2.526, 20.22], [6.009, 3.786, 18.357], [5.821, 4.073, 13.572], [0.703, 6.445, 19.76], [5.935, 1.466, 23.848], [7.685, 3.966, 22.091], [5.931, 6.717, 23.856], [2.372, 3.885, 18.207], [6.052, 9.621, 15.061], [0.96, 8.226, 15.644], [7.717, 10.148, 15.048], [3.456, 1.186, 16.298], [1.718, 5.336, 12.937], [8.597, 0.317, 16.369], [9.26, 7.699, 16.171], [2.3, 9.706, 16.591], [8.144, 3.721, 14.327], [6.108, 8.647, 13.593], [8.761, 6.329, 15.238], [2.521, 3.371, 15.996], [10.142, 5.285, 15.419], [7.09, 5.768, 15.426], [10.08, 9.997, 16.789], [4.639, 6.43, 14.209], [1.591, 3.345, 11.284], [1.657, 8.674, 13.66], [4.43, 6.522, 16.288], [9.385, 2.508, 14.387], [0.527, 2.494, 18.254]]}, "structure_after_r2SCAN": {"cell_angstrom": [10.5, 10.5, 29.0], "elements": "Si Si O O O Si O Si Si O O Si O O Si O O O O O O Si O O Si Si Si Si O O O Si O O O O Si O Si O O O O O Si O O O Si O O Si O Si O O Si O O O Si O Si O O O O O Si O Si O Hf O Hf O O O O O O O O O Hf Hf Hf Hf O O O O O O O Hf Hf Hf O O O O O Hf Hf O O O O Hf O Hf O O O Hf O Hf Hf O Hf O O Hf O O O O Hf Hf Hf O Hf O O O O O Hf O Hf O O O Dy Ge Dy O Dy O Ge O O O O Ge O O O O O O O Dy Ge O", "tags": "1101001110111000010010110100001001100010000000110111110001011111001110111111111111212121212221121122212222212222121221221212122121211121211112221111111111111111111111", "positions_angstrom": [[8.164, 6.35, 11.975], [5.715, 7.556, 9.365], [6.332, 1.3, 5.085], [7.968, 2.224, 18.171], [5.314, 8.679, 8.292], [4.929, 1.329, 5.938], [6.243, 3.319, 16.092], [7.793, 3.778, 10.427], [2.989, 0.053, 10.666], [9.841, 3.925, 6.812], [6.228, 3.964, 10.784], [9.044, 1.1, 11.539], [3.998, 4.51, 11.795], [1.359, 10.039, 5.331], [8.41, 9.022, 7.279], [3.289, 8.158, 5.512], [5.456, 6.79, 6.308], [8.545, 4.944, 11.294], [3.045, 9.826, 7.524], [9.927, 9.384, 6.85], [4.548, 6.58, 9.87], [8.284, 3.799, 7.273], [9.261, 1.774, 15.914], [9.204, 1.15, 13.129], [10.483, 0.13, 5.976], [2.702, 8.945, 12.323], [7.74, 1.018, 5.859], [6.879, 6.454, 7.002], [4.402, 2.863, 6.018], [0.426, 1.409, 6.847], [2.319, 1.276, 9.884], [3.821, 6.833, 6.291], [3.861, 0.31, 5.248], [0.686, 2.886, 14.103], [6.352, 6.211, 12.094], [8.003, 7.577, 6.674], [0.567, 2.962, 7.238], [3.082, 6.84, 7.769], [1.072, 2.237, 10.204], [7.867, 2.301, 6.846], [8.279, 9.181, 8.871], [9.19, 0.723, 5.105], [6.716, 6.516, 8.622], [3.444, 5.372, 5.664], [4.472, 10.071, 8.298], [1.948, 3.514, 6.664], [5.216, 0.262, 14.956], [4.376, 10.424, 9.852], [2.856, 9.693, 5.894], [8.673, 7.549, 11.028], [10.47, 1.232, 10.81], [3.428, 5.808, 8.982], [6.398, 8.415, 10.552], [6.912, 4.002, 14.821], [8.104, 3.951, 8.865], [0.556, 2.949, 8.856], [3.469, 4.04, 6.614], [2.156, 9.126, 10.753], [7.447, 10.14, 6.641], [8.17, 2.321, 10.955], [5.271, 7.362, 12.949], [3.246, 0.049, 12.292], [2.39, 4.696, 11.545], [8.778, 6.6, 13.415], [3.98, 4.497, 8.119], [5.157, 0.792, 7.472], [2.293, 5.475, 10.089], [8.317, 10.197, 11.234], [5.551, 4.598, 12.098], [7.414, 4.981, 6.578], [7.958, 8.878, 10.422], [4.016, 7.976, 12.171], [7.918, 6.04, 19.615], [2.697, 5.064, 19.729], [7.976, 0.847, 19.562], [4.627, 4.842, 17.847], [6.3, -0.297, 19.728], [4.517, 10.04, 17.997], [0.74, 4.839, 17.989], [9.681, 4.947, 19.942], [6.2, 4.914, 19.796], [8.004, 4.722, 18.002], [2.682, 9.191, 23.705], [6.097, 7.496, 20.025], [2.68, 2.507, 22.18], [1.626, 4.551, 14.806], [6.179, 7.756, 22.186], [9.576, 8.529, 18.122], [4.43, 6.353, 21.7], [6.118, 2.234, 19.973], [9.681, 9.187, 23.71], [7.929, 8.875, 21.893], [2.679, 1.131, 23.652], [9.717, 7.483, 19.958], [4.479, 2.122, 17.929], [4.432, -0.158, 23.277], [2.833, 8.746, 18.26], [9.683, 3.579, 18.447], [2.68, 6.381, 23.655], [0.93, 8.874, 21.89], [0.933, 6.354, 21.699], [2.482, -0.224, 19.448], [0.93, 3.624, 21.887], [6.18, 2.508, 22.18], [7.931, -0.16, 23.278], [2.678, 3.94, 23.706], [7.928, 6.355, 21.699], [2.482, 6.255, 15.762], [4.429, 1.104, 21.696], [7.93, 5.091, 23.279], [0.932, 1.103, 21.694], [9.68, 2.507, 22.18], [9.782, -0.284, 19.388], [6.181, 3.936, 23.709], [5.933, 8.287, 16.2], [4.43, 5.091, 23.281], [7.931, 1.103, 21.695], [6.158, 8.732, 18.298], [0.931, 5.09, 23.278], [9.68, 6.378, 23.653], [0.905, 1.016, 19.625], [4.43, 3.625, 21.892], [0.993, 7.722, 18.013], [9.68, 7.757, 22.184], [9.669, 2.247, 20.088], [4.433, 8.877, 21.888], [9.68, 1.127, 23.648], [7.831, 7.505, 18.205], [2.681, 7.757, 22.183], [4.466, 0.934, 19.56], [0.931, -0.158, 23.276], [4.427, 7.443, 18.069], [4.457, 6.043, 19.618], [7.874, 10.067, 17.658], [6.18, 9.185, 23.714], [2.695, 7.548, 20.028], [9.681, 3.938, 23.707], [2.723, 2.214, 20.025], [6.256, 3.494, 18.189], [5.927, 3.945, 13.51], [0.958, 6.156, 19.545], [6.181, 1.125, 23.647], [7.931, 3.625, 21.89], [6.177, 6.376, 23.655], [2.641, 3.584, 18.079], [6.291, 9.429, 14.905], [1.139, 8.053, 15.48], [7.953, 9.961, 14.88], [3.672, 0.954, 16.124], [1.847, 5.279, 12.933], [8.842, 0.114, 16.205], [9.405, 7.555, 16.047], [2.534, 9.48, 16.399], [8.32, 3.573, 14.163], [6.292, 8.509, 13.41], [8.879, 6.175, 15.136], [2.771, 3.232, 15.858], [10.289, 5.175, 15.309], [7.215, 5.566, 15.341], [10.332, 9.813, 16.627], [4.753, 6.333, 14.013], [1.586, 3.318, 11.273], [1.725, 8.582, 13.502], [4.652, 6.28, 16.114], [9.586, 2.385, 14.287], [0.792, 2.194, 18.064]]}, "notes_on_the_results": {"known_limit": "Where our DFT code holds a lanthanide's 4f shell in the core, it uses pslibrary's PAW files with an added f projector. That projector was set by agreement with VASP, so a repeat in VASP isn't wholly independent. "}, "run_times": ["melt and quench of 2 cells with the learned potential PET-MAD, 64 runs (166 atoms): 1,964 to 5,375 s each on 4 vCPUs (AMD EPYC, Intel Xeon).", "r²SCAN relaxation in our DFT code, 128 runs (166 atoms): 105 to 1,311 s each on 16 vCPUs (AMD EPYC, Intel Xeon).", "HSE06 single point in our DFT code, 4 runs (166 atoms): 472 to 553 s each on 16 vCPUs (AMD EPYC)."]}